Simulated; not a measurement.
{"property": "capture of carriers at a defect's level", "host": "wurtzite AlN", "formula": "AlN", "space_group": "P6_3mc", "defect": "C on a site of N", "symbol": "C_N", "level": "(0/-1)", "series": ["Capture at the levels of C_N in wurtzite AlN", "Capture at the (0/-1) level of C_N in wurtzite AlN, alone and with a neighbouring defect", "Capture at the (0/-1) level of defects on a site of N in wurtzite AlN", "Capture at the (0/-1) level of C on an anion's site, in several hosts"], "method": "Every value is calculated by DFT, and not measured, in our plane-wave PAW DFT code. Each is under its method's name: the screened hybrid HSE06; DD-r²SCAN, which is r²SCAN with a share of 1/ε∞ = 0.236 of unscreened exact exchange; the middle-range hybrid HISS; or plain r²SCAN, whose gap is too narrow. The cell has 160 sites, on r²SCAN's lattice, with one mean-value k-point and smooth cutoffs centred on 480 eV (HSE06 and HISS) and 510 eV (DD-r²SCAN and r²SCAN). Each charge's start came from a search of many sites, shapes and spins in r²SCAN and HSE06, on an earlier build. HSE06 relaxed those starts. To find two states that a downhill path joins, one charge's structure is then given the other charge and relaxed. Each method relaxed both states at those spins, and followed each along the line through the minima, with closed shells kept unpolarised. Lower electronic states were searched for at both minima's structures, and not at the other points. The points take a looser SCF tolerance than the default, which moved a test's energy by under 0.2 meV. Where the carrier leaves its orbital on the defect, the difference of the two curves is extended as a straight line. Levels have Kumagai and Oba's correction (Phys. Rev. B 89, 195205), and count from that method's own band edges. The ions beyond the cell are added, as a second vibration that a point charge displaces, to the relaxation energies, Huang–Rhys factors, light, barriers and cross-sections. Cross-sections follow Alkauskas, Yan and Van de Walle (Phys. Rev. B 90, 075202), on each method's anharmonic curves. All take HSE06's electron–phonon coupling with the bands within 26 meV of the edge, uncorrected for the cell's charge, and a point charge's Sommerfeld factor at HSE06's harmonic mean mass. That analysis is by our own code. There is no spin–orbit coupling, dispersion term, vibrational entropy or narrowing of the gap by vibrations.", "lab_check": {"result": "This kind missed most of the marks that were set before it was compared with measurements. Only its levels passed. The figures are HSE06's, mostly for Si, Ge and GaN, and no gate oxide or silicon nitride was checked.", "levels": "Passed in HSE06 and DD-r²SCAN, and missed in the other two. 55 of 57 were found, and missed by 0.13 eV on average (10% of the gap), and by up to 0.67. DD-r²SCAN's missed by 0.13, HISS's by 0.18 and r²SCAN's by 0.28. Differences within a host missed by 0.14 eV, which is 90% of their mean size, though those over 0.2 eV had the right sign in 93% of pairs. The only three in oxides (Ga₂O₃ and ZnO) were all about 0.4 eV too shallow (34 to 71% of their depth). HSE06's gaps of GaN and AlN are 8% too narrow, and the other hybrids' 5 to 16% too wide. Oxides' gaps may be further off.", "relaxation_energies": "Missed. 20 were too large by 0.17 eV on average (53% of the measured mean), as an offset and not a factor, and the other hybrids' were larger still. In GaN about 0.07 eV of that comes from how the measured ones are defined. Changes within a host were good to 28%, and those over 0.1 eV had the right sign in 96% of pairs. Ten phonon energies were 37% too low, largely as they leave out the ions beyond the cell.", "light": "Missed. All 16 energies were too low, by 0.45 eV on average (17%; DD-r²SCAN's missed by 12% and HISS's by 11%) and by up to 1.3 in ZnO, though changes over 0.2 eV within a host all had the right sign. Ten widths in GaN were within 11% on average, but their order was unreliable.", "cross_sections": "Missed badly. 30 of 44 got a value. The 16 that release under three times their relaxation energy were off by a median factor of 10, and by up to 10⁵. The other 14 were off by a median factor of about 6,000, and by up to 10¹⁰ or more, nearly all too low, as were all 7 at attractive centres.", "barriers": "Missed. The cross-sections' own had a value for only 11, which missed by 0.02 eV on average, or as much as their size. Of the 16 classical barriers on the curves, 8 were under 0.1 eV, and the rest were 0.12 to 2.3 eV. So a high barrier or a small cross-section here doesn't show that the real capture is slow."}, "known_error": "A random sample, of 69 levels of 25 defects, was repeated in HSE06 in a cell about twice as large, at one k-point. In gaps over 2 eV the levels moved by 0.3% of the gap on average, the relaxation energies by 1.5% of their mean and the barriers by 5% of theirs. In narrower gaps those were 1.3%, 7% and 27%, the last mostly in a few cases. Cross-sections typically moved under twofold, but at worst by over 10⁵ (in Ge). By the later, fuller set of those repeats, about one in nine distances between the minima, and one in seven Huang–Rhys factors, moved by 10% or more. Searching 26 crossings in all coordinates changed their barriers by about 20% of their mean, and lowered 5 by over 0.1 eV. In a small cell, VASP's HSE06 repeated 172 sums of the two relaxation energies to 0.3% of their mean in the wider gaps, and to 0.5% in the narrower. In one more it ended in another electronic state, and was 55% higher. A barrier that rests on an extended curve is rough. Searching 61 defects again, with three times the random moves, found a lower state at 7 of their 183 stable charges (4%).", "definitions": "Q is the mass-weighted distance along the straight line from the higher charge's minimum (x = 0) to the lower's (x = 1). A charge's relaxation energy is its energy at the other's structure above its own minimum. Its phonon energy is from the cell's curvature along Q about that minimum, and its Huang–Rhys factor counts the phonons in its relaxation. A barrier on the curves is the least classical energy at which the two states meet, with the carrier at its band's edge. Tunnelling or a crossing off the line can make a real activation energy far lower, and a repulsive centre's field adds to it. Marcus's is (released − λ)²/4λ, for the mean relaxation energy λ, where the two are within twofold. A capture is inverted if it releases more than the final charge's relaxation energy. Light's energies are vertical ones, between the level and that band's edge. They're given where they lie in the gap and both charges keep the carrier on the defect, and don't show that it glows. A width is at half height, for a Gaussian. It takes one vibration along the line for all those in the cell, and so is narrower than they would give wherever soft and stiff ones both take part. A cross-section is for direct capture by many phonons alone, into one final structure, and is the coefficient over √(3kT/m), with the density-of-states mass. It leaves out capture through excited or hydrogen-like states, other vibrations, Auger capture and light, so a real one can be far larger. The carrier is taken to be in its band, though many oxides trap holes by themselves. A host's atom between the sites, with an empty site beside it, has sometimes just swung aside by about 1 Å, with its bonds whole. A small v is a vacancy.", "notes_with_values_in_HSE06_unless_they_name_another_method": ["Some of these results are doubtful; see the notes after them."], "band_gap_eV": {"HSE06": 5.59, "DD-r²SCAN": 6.65, "HISS": 6.62, "r²SCAN": 4.91}, "level_above_valence_band_eV": {"HSE06": 1.67, "DD-r²SCAN": 2.23, "HISS": 2.16, "r²SCAN": 1.21}, "distance_between_the_minima_u½Å": {"HSE06": 1.13, "DD-r²SCAN": 1.15, "HISS": 1.12, "r²SCAN": 1.11}, "longest_move_of_an_atom_Å": {"HSE06": 0.1, "DD-r²SCAN": 0.1, "HISS": 0.11, "r²SCAN": 0.09}, "part_of_each_relaxation_energy_from_ions_beyond_the_cell_eV": 0.2, "states": [{"charge": 0, "net_spin_μB": 1, "structure_in_HSE06": "One C lies on a 4-fold site of N, with 4 Al at 1.93 to 2.04 Å.", "relaxation_energy_eV": {"HSE06": 0.74, "DD-r²SCAN": 0.81, "HISS": 0.85, "r²SCAN": 0.68}, "phonon_energy_meV": {"HSE06": 60, "DD-r²SCAN": 62, "HISS": 65, "r²SCAN": 58}, "Huang_Rhys_factor": {"HSE06": 11.0, "DD-r²SCAN": 12.0, "HISS": 12.0, "r²SCAN": 10.0}}, {"charge": -1, "net_spin_μB": 0, "structure_in_HSE06": "One C lies on a 4-fold site of N, with 4 Al at 1.89 to 1.91 Å.", "relaxation_energy_eV": {"HSE06": 0.82, "DD-r²SCAN": 0.87, "HISS": 0.91, "r²SCAN": 0.77}, "phonon_energy_meV": {"HSE06": 65, "DD-r²SCAN": 67, "HISS": 71, "r²SCAN": 64}, "Huang_Rhys_factor": {"HSE06": 11.0, "DD-r²SCAN": 12.0, "HISS": 12.0, "r²SCAN": 11.0}}], "electron_capture": {"reaction": "C_N(0) + e⁻ → C_N(-1)", "centre": "neutral", "energy_released_eV": {"HSE06": 3.92, "DD-r²SCAN": 4.42, "HISS": 4.45, "r²SCAN": 3.69}, "barrier_on_the_curves_eV": {"HSE06": "over 2.5", "DD-r²SCAN": "over 2.5", "HISS": "over 2.5", "r²SCAN": "over 2.5"}, "Marcus's_barrier_eV": {"HSE06": "over 2.5", "DD-r²SCAN": "over 2.5", "HISS": "over 2.5", "r²SCAN": "over 2.5"}, "emitted_light_eV": {"HSE06": 3.11, "DD-r²SCAN": 3.55, "HISS": 3.54, "r²SCAN": 2.92}, "its_width_at_0_K_eV": {"HSE06": 0.59, "DD-r²SCAN": 0.61, "HISS": 0.63, "r²SCAN": 0.57}, "absorbed_light_that_frees_the_carrier_eV": {"HSE06": 4.67, "DD-r²SCAN": 5.22, "HISS": 5.3, "r²SCAN": 4.37}, "doubts_on_the_cross_section": "In HSE06 the capture releases over three times its relaxation energy, where one vibration gives far too little, and other routes usually take over.", "direct_multiphonon_cross_section_at_300_K_cm²": {"HSE06": "under 1e-24", "DD-r²SCAN": "under 1e-24", "HISS": "under 1e-24", "r²SCAN": "under 1e-24"}, "in_HSE06": {"coupling_eV_per_u½Å": 0.012, "coupling_taken_at": "C_N(-1)", "Sommerfeld_factor_at_300_K": 1.0}}, "hole_capture": {"reaction": "C_N(-1) + h⁺ → C_N(0)", "centre": "attractive", "energy_released_eV": {"HSE06": 1.67, "DD-r²SCAN": 2.23, "HISS": 2.16, "r²SCAN": 1.21}, "barrier_rests_on_an_extended_curve_in": "HSE06, DD-r²SCAN, HISS and r²SCAN", "Marcus's_barrier_eV": {"HSE06": 0.25, "DD-r²SCAN": 0.58, "HISS": 0.47, "r²SCAN": 0.08}, "emitted_light_eV": {"HSE06": 0.93, "DD-r²SCAN": 1.42, "HISS": 1.32, "r²SCAN": 0.53}, "its_width_at_0_K_eV": {"HSE06": 0.53, "DD-r²SCAN": 0.56, "HISS": 0.59}, "absorbed_light_that_frees_the_carrier_eV": {"HSE06": 2.49, "DD-r²SCAN": 3.1, "HISS": 3.07, "r²SCAN": 1.99}, "doubts_on_the_cross_section": "An attractive centre often captures much faster through its hydrogen-like states. A value over 2.7e-14 cm² passes what s-wave scattering allows at 300 K, so it only shows that the capture is very fast.", "direct_multiphonon_cross_section_at_300_K_cm²": {"HSE06": 1.4e-15, "DD-r²SCAN": 7.6e-18, "HISS": 5.2e-17, "r²SCAN": 3.1e-14}, "its_range_among_the_hybrids_in_decades": 2.3, "in_HSE06": {"coupling_eV_per_u½Å": 0.064, "coupling_taken_at": "C_N(0)", "Sommerfeld_factor_at_300_K": 16.0, "coefficient_at_300_K_cm³_per_s": 1.3e-08, "cross_section_cm²": {"150 K": 2e-15, "450 K": 1.6e-15}, "its_activation_energy_near_300_K_eV": 0.0}}, "agreement_between_methods": {"the_level_lies": {"in the gap's lower half": "HSE06, DD-r²SCAN, HISS and r²SCAN"}, "the_lower_barrier_on_the_curves_is": {"the hole's": "HSE06, DD-r²SCAN, HISS and r²SCAN"}, "the_electron's_capture_is": {"inverted": "HSE06, DD-r²SCAN, HISS and r²SCAN"}, "the_hole's_capture_is": {"inverted": "HSE06, DD-r²SCAN, HISS and r²SCAN"}, "range_of_λ_among_the_hybrids_as_percent_of_its_mean": 12}, "atoms_in_HSE06": {"orbital_that_takes_the_carrier": "By Löwdin's projections at x = 0.5 and one k-point, which can make like atoms differ, it has 54% on C1 (mostly p), 9% on Al4 (mostly p), 6% on N3 (mostly p) and 5% on N1 (mostly p), and 4% on the half of the atoms that is furthest from the defect.", "bonds_and_near_distances_that_change_most_Å_from_0_to_-1": ["Al4–C1 2.037 → 1.909", "Al3–C1 1.948 → 1.887", "Al2–C1 1.945 → 1.888", "Al4–N5 1.871 → 1.920", "Al4–N4 1.874 → 1.920", "Al1–C1 1.929 → 1.887"], "columns": "atom | place at x = 0, in Å from the defect's middle | move to x = 1, in Å | moments at x = 0 and 1, in μB | Bader charges likewise", "nearest_atoms": ["C1 | 0.00 0.00 0.00 | 0.02 -0.01 -0.04 | 0.50 0.00 | -2.47 -3.06", "Al1 | -1.59 0.93 0.56 | 0.06 -0.04 -0.03 | 0.03 0.00 | 2.46 2.45", "Al2 | 0.00 -1.88 0.50 | 0.02 0.07 0.03 | 0.04 0.00 | 2.46 2.45", "Al3 | 1.63 0.94 0.49 | -0.05 -0.05 0.04 | 0.05 0.00 | 2.46 2.45", "Al4 | 0.07 -0.03 -2.04 | -0.04 0.02 0.09 | 0.10 0.00 | 2.45 2.45", "N1 | 1.58 0.90 2.40 | 0.03 0.01 0.05 | 0.05 0.00 | -2.46 -2.49", "N2 | 0.02 -1.81 2.41 | 0.00 -0.03 0.04 | 0.04 0.00 | -2.46 -2.49", "N3 | -1.51 0.88 -2.54 | -0.03 0.02 -0.05 | 0.06 0.00 | -2.45 -2.49", "N4 | 0.03 -1.82 -2.57 | -0.01 0.01 -0.02 | 0.02 0.00 | -2.48 -2.49", "N5 | 1.60 0.90 -2.58 | -0.01 0.00 -0.02 | 0.02 0.00 | -2.48 -2.49"]}, "curves_in_HSE06": {"columns": "x | Q in u½Å | the cell's energy in eV above its own minimum, of C_N(0) | of C_N(-1). Brackets mark a point that the curve leaves out, as one charge's electrons are changing their state there or before it, and a dash one that wasn't obtained.", "points": ["-2.24 | -2.53 | 2.590 | 5.824", "-1.63 | -1.84 | 1.393 | 3.952", "-1.05 | -1.19 | 0.595 | 2.487", "-0.51 | -0.57 | 0.138 | 1.369", "0.00 | 0.00 | 0.000 | 0.618", "0.25 | 0.28 | 0.034 | 0.352", "0.50 | 0.57 | 0.137 | 0.158", "0.75 | 0.85 | 0.309 | 0.040", "1.00 | 1.13 | 0.545 | 0.000", "1.47 | 1.66 | (1.106) | 0.145", "1.95 | 2.21 | – | 0.608", "2.43 | 2.75 | – | 1.409", "2.93 | 3.31 | – | 2.610"]}, "host_crystal": {"primitive_cell_Å": ["3.1071 0.0000 0.0000", "-1.5536 2.6908 0.0000", "0.0000 0.0000 4.9789"], "supercell_matrix": [[-4, 0, 0], [1, -2, 2], [2, 5, 0]], "nearest_image_Å": 12.4, "means_over_directions_in_r²SCAN": {"optical_permittivity": 4.24, "static_permittivity": 8.23, "mean_longitudinal_optical_phonon_meV": 113}, "masses_of_one_band_and_valley_in_HSE06": {"electron": {"density_of_states": 0.3, "harmonic_mean": 0.3}, "hole": {"density_of_states": 1.6, "harmonic_mean": 0.64}}}, "run_times": ["HSE06 relaxation and search for lower electronic states in our DFT code, 3 runs (160 atoms): 15 to 21 s each on one H200.", "HSE06 in our DFT code: both charges' relaxations, the points of both curves, and the searches for lower electronic states (160 atoms): 127 s on one H200.", "HSE06 relaxation of the perfect supercell, and band edges in the primitive cell, in our DFT code (160 atoms): 16 s on one H200.", "HSE06 electron–phonon couplings with the band edges in our DFT code (160 atoms): 83 s on one H200.", "DD-r²SCAN in our DFT code: both charges' relaxations, the points of both curves, and the searches for lower electronic states (160 atoms): 153 s on one H100.", "DD-r²SCAN relaxation of the perfect supercell, and band edges in the primitive cell, in our DFT code (160 atoms): 17 s on one H200.", "HISS in our DFT code: both charges' relaxations, the points of both curves, and the searches for lower electronic states (160 atoms): 242 s on one H200.", "HISS relaxation of the perfect supercell, and band edges in the primitive cell, in our DFT code (160 atoms): 34 s on one H200.", "r²SCAN in our DFT code: both charges' relaxations, the points of both curves, and the searches for lower electronic states (160 atoms): 248 s on 32 vCPUs (AMD EPYC).", "r²SCAN relaxation of the perfect supercell, and band edges in the primitive cell, in our DFT code (160 atoms): 12 s on one H200."]}